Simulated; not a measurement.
{"formula": "C36H34O4", "space_group": "P-1", "property": "band gap", "method": {"name": "HSE06, without phonons or spin–orbit coupling, but for the values that name the coupling", "program": "dft", "known_error": ""}, "notes": ["HSE06's band edges were sought on its k-mesh, at points where the ground state's bands lie at or near their edges, and where its own levels pointed to a narrower gap. So a place that symmetry doesn't fix is usually taken from those bands, and is only rough.", "Coordinates of k are in the reciprocal axes of the conventional cell."], "structure": {"cell": {"a": 4.843, "b": 11.444, "c": 12.152, "alpha": 105.68, "beta": 97.46, "gamma": 91.61}, "sites": [["C", "2i", -0.0056, 0.2893, 0.4527], ["C", "2i", 0.0243, 0.8652, 0.207], ["C", "2i", 0.0421, 0.816, 0.5113], ["C", "2i", 0.0389, 0.4843, 0.8428], ["C", "2i", 0.0586, 0.0384, 0.8356], ["C", "2i", 0.1002, 0.6439, 0.1922], ["C", "2i", 0.1039, 0.2621, 0.8267], ["C", "2i", 0.1715, 0.4216, 0.1676], ["C", "2i", 0.196, 0.6917, 0.6367], ["C", "2i", 0.2275, 0.3785, 0.5067], ["C", "2i", 0.259, 0.9009, 0.565], ["C", "2i", 0.2698, 0.9095, 0.2862], ["C", "2i", 0.285, 0.912, 0.9514], ["C", "2i", 0.2825, 0.0209, 0.9187], ["C", "2i", 0.3259, 0.0284, 0.2876], ["C", "2i", 0.418, 0.7751, 0.689], ["C", "2i", 0.4511, 0.8821, 0.655], ["C", "2i", 0.4958, 0.8914, 0.0304], ["H", "2i", 0.071, 0.3302, 0.1472], ["H", "2i", 0.1037, 0.1712, 0.5594], ["H", "2i", 0.1145, 0.8439, 0.9149], ["H", "2i", 0.1695, 0.6101, 0.6645], ["H", "2i", 0.1475, 0.5057, 0.9317], ["H", "2i", 0.2004, 0.487, 0.788], ["H", "2i", 0.195, 0.6657, 0.2827], ["H", "2i", 0.2724, 0.6464, 0.1422], ["H", "2i", 0.1928, 0.2875, 0.9181], ["H", "2i", 0.279, 0.2677, 0.7788], ["H", "2i", 0.2477, 0.4534, 0.4654], ["H", "2i", 0.2852, 0.4439, 0.2553], ["H", "2i", 0.3263, 0.4198, 0.1092], ["H", "2i", 0.2837, 0.9824, 0.537], ["H", "2i", 0.3947, 0.8582, 0.3343], ["H", "2i", 0.4352, 0.2399, 0.2419], ["H", "2i", 0.4823, 0.808, 0.0554], ["O", "2i", 0.1262, 0.0599, 0.2135], ["O", "2i", 0.3921, 0.3757, 0.5909]], "relaxed_in": "r²SCAN+rVV10", "starting_structure": "a measured one from the Crystallography Open Database"}, "values": {"band_gap_eV": 2.05, "gap_type": "indirect", "valence_top_at": "near k = (0.33, 0.33, −0.56)", "conduction_bottom_at": "zone-boundary point k = (0, 0, 0.5)", "least_direct_gap_eV": 2.17, "least_direct_gap_at": "zone-boundary point k = (0.5, 0.5, −0.5)", "band_gap_with_spin_orbit_eV": 2.05}, "ground_state": {"method": "r²SCAN+rVV10", "program": "dft", "energy_above_hull_meV_per_atom": 165, "band_gap_eV": 1.54, "magnetic_order": "none"}, "notes_on_the_results": {"notes": ["Spin–orbit coupling doesn't change the gap in r²SCAN on this structure, and so is taken not to change HSE06's.", "The remaining notes are on the crystal's structure and ground state.", "Its volume ends 6% smaller than in the measured structure from which it began. The calculation leaves out thermal and zero-point expansion."]}, "run_times": {"this_property": ["HSE06 single point with band energies (74 atoms, 20 k-points, bands at 9 k-points): 61 s on 32 vCPUs (Intel Xeon).", "r²SCAN single point, 2 runs (74 atoms): 8 s (16 k-points) and 20 s (72 k-points) on 16 vCPUs (Intel Xeon).", "r²SCAN single point with band energies, 3 runs (74 atoms, 16 k-points): from 15 s (bands at 15 k-points) to 30 s (bands at 68 k-points) on 16 vCPUs (Intel Xeon), summing to 74 s.", "r²SCAN+SOC single point with band energies (74 atoms, 16 k-points, with a search for the band edges over many further k-points): 40 s on 16 vCPUs (Intel Xeon).", "Together these used 70 vCPU-minutes.", "Of these, the runs added for a study of the band edges with spin–orbit coupling (methods run: r²SCAN, r²SCAN+SOC) used 38 vCPU-minutes.", "A calculation may also rest on runs that weren't added for it."]}}